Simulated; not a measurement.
{"formula": "Ca4As2Te", "space_group": "Fd-3m", "property": "electric field gradients and quadrupole couplings", "method": {"name": "r²SCAN+rVV10", "program": "dft", "known_error": "In our tests on 74 crystals, 83 quadrupole couplings of various elements lay typically 10% from the measured ones, and within 25% four times in five, though small ones can be far off."}, "notes": ["The gradients are for atoms at rest. Vzz is the tensor's principal value of largest size. A coupling is the size of eQVzz/h, for the isotope's tabulated quadrupole moment Q (Stone, IAEA, INDC(NDS)-0833, 2021).", "Spin–orbit coupling is left out, which can move the gradients at and beside Te. In our tests it moved some heavy elements' by next to nothing, and Bi's in Bi₂Se₃ by over half.", "The remaining notes are on the crystal's structure and ground state.", "The gap in r²SCAN+rVV10 is typically 20 to 30% too narrow, by our tests."], "caution": "The crystal's structure or ground state is in some doubt; see the notes after the results.", "values": {"sites": {"Ca": {"Vzz_1e21_V_per_m2": -0.95, "asymmetry": 0.0, "isotope": "43Ca", "quadrupole_coupling_size_MHz": 0.933, "highest_NQR_line_MHz": 0.2}, "As": {"Vzz_1e21_V_per_m2": -3.78, "asymmetry": 0.0, "Vzz_axis": "along ⟨111⟩", "isotope": "75As", "quadrupole_coupling_size_MHz": 28.4, "highest_NQR_line_MHz": 14.2}, "Te": {"Vzz_1e21_V_per_m2": 0.0}}}, "structure": {"origin_choice": 2, "cell": {"a": 12.483}, "sites": [["Ca", "32e", 0.2323, 0.2323, 0.2323], ["As", "16c", 0, 0, 0], ["Te", "8b", 0.375, 0.375, 0.375]], "relaxed_in": "r²SCAN+rVV10", "starting_structure": "a calculated one from the Alexandria database"}, "ground_state": {"method": "r²SCAN+rVV10", "program": "dft", "energy_above_hull_meV_per_atom": 107, "magnetic_order": "none"}, "notes_on_the_results": {"notes": ["Among the atoms of As, Vzz lies along 4 different directions.", "By Löwdin's projections, As's p orbital along the axis of Vzz holds 1.46 electrons, and the two across it 1.48 each on average. These counts move charge from anions to cations, so they compare only between sites with like neighbours, and to about 0.03 electron. In our tests an imbalance of under 0.2 electron followed the gradient poorly.", "The remaining notes are on the crystal's structure and ground state.", "The crystal lies 107 meV per atom above another structure of this formula, one from our own calculations in space group I-42d."]}, "run_times": {"this_property": ["r²SCAN+rVV10 single point with electric field gradients (14 atoms, 5×5×5 k-mesh): 23 s on 4 vCPUs (AMD EPYC).", "r²SCAN+rVV10 single point (14 atoms, 5×5×5 k-mesh): 29 s on 4 vCPUs (AMD EPYC).", "Together these used 3.5 vCPU-minutes."]}}